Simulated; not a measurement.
{"material": "amorphous Sr₀.₆Hf₀.₄O₁.₄ on 4H-SiC", "family": "amorphous insulators on GaN and silicon carbide", "design": {"channel": "4H-SiC", "host": "Sr", "guest": "Hf", "share": 0.4, "nitrogen": 0}, "what": "one periodic stack of amorphous Sr₀.₆Hf₀.₄O₁.₄ and 4H-SiC(0001), with two interfaces", "formula": "Hf16Sr24C120H24O68Si120", "method": "Quenched from the melt with the learned potential PET-MAD, and partly relaxed in r²SCAN with the channel's inner planes held. The barriers use this stack's line-up, HSE06 edges for the channel, and dielectric-dependent PBE0 edges for the vibrating glass. The channel is two mirrored halves, whose backs are capped with hydrogen and face each other across a gap.", "check_against_measurements": {"summary": "Barriers for holes were compared with 18 photoemission values from three groups, mostly of simple oxides on GaN. A change of insulator within one group's values was 0.63 eV off, against 1.03 eV for predicting no change, but among the metal oxides alone it was hardly better than predicting no change. Barriers for electrons failed the same check (1.6 eV off, no better than no change), and oxynitrides, the interface's own dipole and the other properties are unchecked.", "properties": {"barrier for holes": {"bar": "missed, with an error in a change of 0.63 eV, where 0.5 was allowed and predicting no change gives 1.03", "least_change_taken_as_resolved": "0.65 eV"}}, "failed": {"barrier for electrons": "an error in a change of 1.63 eV, against a bar of 0.50 and 1.60 for predicting no change"}}, "known_limit": "Against 12 measured cases on GaN and SiC, ten of this method's conduction edges were within about 0.8 eV, as often high as low. MgO's was about 3 eV too low, and that of an oxide of Al and Ti 1.5 eV too high. So a change in the barrier for electrons between insulators was no better than predicting none.", "caveats": ["By our own rule, a cell is partly crystallised if its cations' strongest Bragg peak is over half a perfect crystal's. Glassy ones have 0.15 to 0.4 of it, and some lie between.", "The hybrid's gaps of these glasses can miss those of real films by about 2 eV either way. Silica's is 9.9 eV against a measured 8.9 (Afanas'ev and Stesmans, 2000), and MgO's barriers on GaN are 2.3 eV for holes and 0.1 for electrons, against a measured 1.2 and 2.8 (Supardan and colleagues, 2019)."], "quench_ps": 13.8, "partly_crystallised": false, "strongest_bragg_peak_of_the_cations": 0.284, "barriers_ev": {"electrons": 0.074, "holes": 2.358}, "r2scan_gap_at_one_k_point_ev": 1.221, "largest_force_left_ev_angstrom": 0.513, "structure_from_learned_potential": {"lattice_angstrom": [[9.228, 5.328, 0.0], [-9.228, 5.328, 0.0], [0.0, 0.0, 50.162]], "sites_fractional": [["Si", 0.9993, 0.5003, 0.5382], ["Si", 0.1687, 0.8388, 0.5464], ["Si", 0.0039, 0.0044, 0.5462], ["Si", 0.1693, 0.3449, 0.5474], ["Si", 0.341, 0.6711, 0.547], ["Si", 0.3352, 0.1706, 0.5466], ["Si", 0.5005, 0.5, 0.5481], ["Si", 0.6668, 0.8328, 0.5472], ["Si", 0.5017, 0.0023, 0.5459], ["Si", 0.6673, 0.3327, 0.5477], ["Si", 0.8359, 0.6719, 0.5466], ["Si", 0.8332, 0.1676, 0.547], ["C", 0.169, 0.669, 0.5346], ["C", 0.3346, 0.0019, 0.5336], ["C", 0.1693, 0.1745, 0.5344], ["C", 0.3365, 0.5047, 0.5338], ["C", 0.5026, 0.8368, 0.5335], ["C", 0.5031, 0.3347, 0.5342], ["C", 0.6685, 0.6678, 0.5341], ["C", 0.8343, 0.0016, 0.5345], ["C", 0.6678, 0.1681, 0.5338], ["C", 0.8324, 0.5021, 0.534], ["C", 0.0025, 0.836, 0.5333], ["C", 0.9986, 0.3331, 0.5328], ["Si", 0.168, 0.6678, 0.4957], ["Si", 0.3335, 0.0007, 0.4962], ["Si", 0.1676, 0.1686, 0.4967], ["Si", 0.3346, 0.5007, 0.4966], ["Si", 0.5009, 0.8337, 0.4962], ["Si", 0.5002, 0.3333, 0.4967], ["Si", 0.6667, 0.6671, 0.4967], ["Si", 0.8329, 0.9998, 0.4966], ["Si", 0.6662, 0.1664, 0.4963], ["Si", 0.8317, 0.5, 0.4955], ["Si", 0.0003, 0.8343, 0.4961], ["Si", 0.9997, 0.3321, 0.4952], ["C", 0.1667, 0.5, 0.4837], ["C", 0.3333, 0.8333, 0.4837], ["C", 0.1667, 1.0, 0.4837], ["C", 0.3333, 0.3333, 0.4837], ["C", 0.5, 0.6667, 0.4837], ["C", 0.5, 0.1667, 0.4837], ["C", 0.6667, 0.5, 0.4837], ["C", 0.8333, 0.8333, 0.4837], ["C", 0.6667, 1.0, 0.4837], ["C", 0.8333, 0.3333, 0.4837], ["C", 0.0, 0.6667, 0.4837], ["C", 0.0, 0.1667, 0.4837], ["Si", 0.1667, 0.5, 0.4459], ["Si", 0.3333, 0.8333, 0.4459], ["Si", 0.1667, 1.0, 0.4459], ["Si", 0.3333, 0.3333, 0.4459], ["Si", 0.5, 0.6667, 0.4459], ["Si", 0.5, 0.1667, 0.4459], ["Si", 0.6667, 0.5, 0.4459], ["Si", 0.8333, 0.8333, 0.4459], ["Si", 0.6667, 1.0, 0.4459], ["Si", 0.8333, 0.3333, 0.4459], ["Si", 0.0, 0.6667, 0.4459], ["Si", 0.0, 0.1667, 0.4459], ["C", 0.1667, 0.6667, 0.4333], ["C", 0.3333, 0.0, 0.4333], ["C", 0.1667, 0.1667, 0.4333], ["C", 0.3333, 0.5, 0.4333], ["C", 0.5, 0.8333, 0.4333], ["C", 0.5, 0.3333, 0.4333], ["C", 0.6667, 0.6667, 0.4333], ["C", 0.8333, 0.0, 0.4333], ["C", 0.6667, 0.1667, 0.4333], ["C", 0.8333, 0.5, 0.4333], ["C", 0.0, 0.8333, 0.4333], ["C", 0.0, 0.3333, 0.4333], ["Si", 0.1667, 0.6667, 0.3957], ["Si", 0.3333, 0.0, 0.3957], ["Si", 0.1667, 0.1667, 0.3957], ["Si", 0.3333, 0.5, 0.3957], ["Si", 0.5, 0.8333, 0.3957], ["Si", 0.5, 0.3333, 0.3957], ["Si", 0.6667, 0.6667, 0.3957], ["Si", 0.8333, 0.0, 0.3957], ["Si", 0.6667, 0.1667, 0.3957], ["Si", 0.8333, 0.5, 0.3957], ["Si", 0.0, 0.8333, 0.3957], ["Si", 0.0, 0.3333, 0.3957], ["C", 1.0, 0.5, 0.3833], ["C", 0.1667, 0.8333, 0.3833], ["C", 0.0, 0.0, 0.3833], ["C", 0.1667, 0.3333, 0.3833], ["C", 0.3333, 0.6667, 0.3833], ["C", 0.3333, 0.1667, 0.3833], ["C", 0.5, 0.5, 0.3833], ["C", 0.6667, 0.8333, 0.3833], ["C", 0.5, 1.0, 0.3833], ["C", 0.6667, 0.3333, 0.3833], ["C", 0.8333, 0.6667, 0.3833], ["C", 0.8333, 0.1667, 0.3833], ["Si", 1.0, 0.5, 0.3455], ["Si", 0.1667, 0.8333, 0.3455], ["Si", 0.0, 0.0, 0.3455], ["Si", 0.1667, 0.3333, 0.3455], ["Si", 0.3333, 0.6667, 0.3455], ["Si", 0.3333, 0.1667, 0.3455], ["Si", 0.5, 0.5, 0.3455], ["Si", 0.6667, 0.8333, 0.3455], ["Si", 0.5, 1.0, 0.3455], ["Si", 0.6667, 0.3333, 0.3455], ["Si", 0.8333, 0.6667, 0.3455], ["Si", 0.8333, 0.1667, 0.3455], ["C", 0.1667, 0.6667, 0.333], ["C", 0.3333, 0.0, 0.333], ["C", 0.1667, 0.1667, 0.333], ["C", 0.3333, 0.5, 0.333], ["C", 0.5, 0.8333, 0.333], ["C", 0.5, 0.3333, 0.333], ["C", 0.6667, 0.6667, 0.333], ["C", 0.8333, 0.0, 0.333], ["C", 0.6667, 0.1667, 0.333], ["C", 0.8333, 0.5, 0.333], ["C", 0.0, 0.8333, 0.333], ["C", 0.0, 0.3333, 0.333], ["H", 0.1667, 0.6667, 0.3116], ["H", 0.3333, 0.0, 0.3116], ["H", 0.1667, 0.1667, 0.3116], ["H", 0.3333, 0.5, 0.3116], ["H", 0.5, 0.8333, 0.3116], ["H", 0.5, 0.3333, 0.3116], ["H", 0.6667, 0.6667, 0.3116], ["H", 0.8333, 0.0, 0.3116], ["H", 0.6667, 0.1667, 0.3116], ["H", 0.8333, 0.5, 0.3116], ["H", 0.0, 0.8333, 0.3116], ["H", 0.0, 0.3333, 0.3116], ["Si", 0.9914, 0.4966, 0.9994], ["Si", 0.1622, 0.8299, 0.0094], ["Si", 0.0045, 0.9975, 0.9987], ["Si", 0.1675, 0.341, 0.9988], ["Si", 0.3365, 0.6698, 0.9976], ["Si", 0.3298, 0.1697, 0.0002], ["Si", 0.4977, 0.4987, 0.0005], ["Si", 0.6706, 0.8416, 0.9986], ["Si", 0.4969, 0.9964, 0.999], ["Si", 0.6638, 0.3315, 0.9988], ["Si", 0.8256, 0.6617, 0.9994], ["Si", 0.842, 0.1673, 0.9981], ["C", 0.1653, 0.6633, 0.0118], ["C", 0.33, 0.0005, 0.0127], ["C", 0.1652, 0.1698, 0.0122], ["C", 0.3337, 0.5038, 0.0123], ["C", 0.4991, 0.8338, 0.0123], ["C", 0.499, 0.3315, 0.0128], ["C", 0.6643, 0.6687, 0.0121], ["C", 0.8394, 0.0014, 0.0122], ["C", 0.6676, 0.165, 0.0107], ["C", 0.828, 0.4975, 0.0127], ["C", 0.9945, 0.8285, 0.0132], ["C", 0.0001, 0.3363, 0.0125], ["Si", 0.1667, 0.6647, 0.0507], ["Si", 0.334, 0.0013, 0.051], ["Si", 0.1661, 0.1681, 0.0497], ["Si", 0.3337, 0.5011, 0.0497], ["Si", 0.5004, 0.8331, 0.0496], ["Si", 0.5001, 0.3333, 0.0501], ["Si", 0.6659, 0.6671, 0.0497], ["Si", 0.8346, 0.0008, 0.0496], ["Si", 0.6676, 0.1663, 0.0491], ["Si", 0.8316, 0.4986, 0.05], ["Si", 0.9976, 0.8326, 0.0511], ["Si", 0.9995, 0.3332, 0.0497], ["C", 0.1667, 0.5, 0.0626], ["C", 0.3333, 0.8333, 0.0626], ["C", 0.1667, 1.0, 0.0626], ["C", 0.3333, 0.3333, 0.0626], ["C", 0.5, 0.6667, 0.0626], ["C", 0.5, 0.1667, 0.0626], ["C", 0.6667, 0.5, 0.0626], ["C", 0.8333, 0.8333, 0.0626], ["C", 0.6667, 1.0, 0.0626], ["C", 0.8333, 0.3333, 0.0626], ["C", 0.0, 0.6667, 0.0626], ["C", 0.0, 0.1667, 0.0626], ["Si", 0.1667, 0.5, 0.1004], ["Si", 0.3333, 0.8333, 0.1004], ["Si", 0.1667, 1.0, 0.1004], ["Si", 0.3333, 0.3333, 0.1004], ["Si", 0.5, 0.6667, 0.1004], ["Si", 0.5, 0.1667, 0.1004], ["Si", 0.6667, 0.5, 0.1004], ["Si", 0.8333, 0.8333, 0.1004], ["Si", 0.6667, 1.0, 0.1004], ["Si", 0.8333, 0.3333, 0.1004], ["Si", 0.0, 0.6667, 0.1004], ["Si", 0.0, 0.1667, 0.1004], ["C", 0.1667, 0.6667, 0.113], ["C", 0.3333, 0.0, 0.113], ["C", 0.1667, 0.1667, 0.113], ["C", 0.3333, 0.5, 0.113], ["C", 0.5, 0.8333, 0.113], ["C", 0.5, 0.3333, 0.113], ["C", 0.6667, 0.6667, 0.113], ["C", 0.8333, 0.0, 0.113], ["C", 0.6667, 0.1667, 0.113], ["C", 0.8333, 0.5, 0.113], ["C", 0.0, 0.8333, 0.113], ["C", 0.0, 0.3333, 0.113], ["Si", 0.1667, 0.6667, 0.1506], ["Si", 0.3333, 0.0, 0.1506], ["Si", 0.1667, 0.1667, 0.1506], ["Si", 0.3333, 0.5, 0.1506], ["Si", 0.5, 0.8333, 0.1506], ["Si", 0.5, 0.3333, 0.1506], ["Si", 0.6667, 0.6667, 0.1506], ["Si", 0.8333, 0.0, 0.1506], ["Si", 0.6667, 0.1667, 0.1506], ["Si", 0.8333, 0.5, 0.1506], ["Si", 0.0, 0.8333, 0.1506], ["Si", 0.0, 0.3333, 0.1506], ["C", 1.0, 0.5, 0.163], ["C", 0.1667, 0.8333, 0.163], ["C", 0.0, 0.0, 0.163], ["C", 0.1667, 0.3333, 0.163], ["C", 0.3333, 0.6667, 0.163], ["C", 0.3333, 0.1667, 0.163], ["C", 0.5, 0.5, 0.163], ["C", 0.6667, 0.8333, 0.163], ["C", 0.5, 1.0, 0.163], ["C", 0.6667, 0.3333, 0.163], ["C", 0.8333, 0.6667, 0.163], ["C", 0.8333, 0.1667, 0.163], ["Si", 1.0, 0.5, 0.2008], ["Si", 0.1667, 0.8333, 0.2008], ["Si", 0.0, 0.0, 0.2008], ["Si", 0.1667, 0.3333, 0.2008], ["Si", 0.3333, 0.6667, 0.2008], ["Si", 0.3333, 0.1667, 0.2008], ["Si", 0.5, 0.5, 0.2008], ["Si", 0.6667, 0.8333, 0.2008], ["Si", 0.5, 1.0, 0.2008], ["Si", 0.6667, 0.3333, 0.2008], ["Si", 0.8333, 0.6667, 0.2008], ["Si", 0.8333, 0.1667, 0.2008], ["C", 0.1667, 0.6667, 0.2133], ["C", 0.3333, 0.0, 0.2133], ["C", 0.1667, 0.1667, 0.2133], ["C", 0.3333, 0.5, 0.2133], ["C", 0.5, 0.8333, 0.2133], ["C", 0.5, 0.3333, 0.2133], ["C", 0.6667, 0.6667, 0.2133], ["C", 0.8333, 0.0, 0.2133], ["C", 0.6667, 0.1667, 0.2133], ["C", 0.8333, 0.5, 0.2133], ["C", 0.0, 0.8333, 0.2133], ["C", 0.0, 0.3333, 0.2133], ["H", 0.1667, 0.6667, 0.2347], ["H", 0.3333, 0.0, 0.2347], ["H", 0.1667, 0.1667, 0.2347], ["H", 0.3333, 0.5, 0.2347], ["H", 0.5, 0.8333, 0.2347], ["H", 0.5, 0.3333, 0.2347], ["H", 0.6667, 0.6667, 0.2347], ["H", 0.8333, 0.0, 0.2347], ["H", 0.6667, 0.1667, 0.2347], ["H", 0.8333, 0.5, 0.2347], ["H", 0.0, 0.8333, 0.2347], ["H", 0.0, 0.3333, 0.2347], ["O", 0.1864, 0.4725, 0.642], ["O", 0.442, 0.677, 0.8957], ["Hf", 0.9954, 0.8349, 0.7248], ["Hf", 0.359, 0.0332, 0.6058], ["O", 0.8446, 0.4687, 0.8316], ["Hf", 0.4425, 0.6333, 0.814], ["O", 0.1697, 0.3567, 0.9668], ["Sr", 0.9335, 0.1088, 0.7182], ["O", 0.7499, 0.6826, 0.6646], ["O", 0.8707, 0.6253, 0.7214], ["O", 0.1972, 0.9086, 0.735], ["Sr", 0.874, 0.5429, 0.6672], ["O", 0.1376, 0.306, 0.693], ["O", 0.8387, 0.181, 0.5791], ["O", 0.0022, 0.6948, 0.6297], ["O", 0.8633, 0.1712, 0.9662], ["O", 0.0125, 0.9999, 0.578], ["O", 0.6877, 0.3341, 0.5796], ["O", 0.4984, 0.2633, 0.8632], ["Sr", 0.486, 0.4754, 0.8813], ["O", 0.8675, 0.8772, 0.746], ["O", 0.4895, 0.482, 0.9682], ["O", 0.6204, 0.7395, 0.7929], ["O", 0.1592, 0.6424, 0.8667], ["O", 0.8966, 0.2081, 0.7572], ["Hf", 0.0004, 0.8344, 0.6038], ["O", 0.5065, 0.0057, 0.8694], ["Hf", 0.3284, 0.6656, 0.6623], ["Hf", 0.0945, 0.3389, 0.7752], ["Sr", 0.6673, 0.1323, 0.9396], ["O", 0.0302, 0.9806, 0.9675], ["O", 0.3453, 0.114, 0.7989], ["O", 0.8496, 0.6755, 0.5789], ["Hf", 0.8594, 0.9056, 0.6612], ["O", 0.0112, 0.9222, 0.6887], ["O", 0.1276, 0.6242, 0.6785], ["O", 0.197, 0.0167, 0.8658], ["Sr", 0.1161, 0.5691, 0.6046], ["Sr", 0.1907, 0.8759, 0.6629], ["O", 0.4611, 0.1559, 0.9211], ["O", 0.7321, 0.9262, 0.6873], ["Sr", 0.114, 0.1948, 0.6104], ["Sr", 0.7428, 0.3117, 0.8704], ["O", 0.4973, 0.4938, 0.5794], ["Hf", 0.8321, 0.5187, 0.9397], ["Hf", 0.4638, 0.3247, 0.941], ["O", 0.3954, 0.7688, 0.8333], ["O", 0.983, 0.4539, 0.7839], ["Hf", 0.7217, 0.2129, 0.6077], ["Sr", 0.4693, 0.0239, 0.8219], ["Hf", 0.3836, 0.0846, 0.8847], ["Sr", 0.0597, 0.1613, 0.9401], ["Sr", 0.8911, 0.4146, 0.7349], ["Sr", 0.5465, 0.6788, 0.9395], ["Sr", 0.261, 0.2118, 0.8304], ["Sr", 0.6466, 0.6097, 0.6147], ["Hf", 0.0147, 0.3285, 0.6644], ["O", 0.2637, 0.5267, 0.7937], ["Sr", 0.6295, 0.0655, 0.669], ["O", 0.1714, 0.8411, 0.5791], ["Hf", 0.5111, 0.835, 0.606], ["O", 0.1524, 0.369, 0.5784], ["O", 0.4718, 0.989, 0.9675], ["O", 0.4903, 0.7009, 0.6353], ["O", 0.5283, 0.1718, 0.6269], ["O", 0.3202, 0.3264, 0.9166], ["O", 0.3292, 0.1677, 0.9676], ["O", 0.0102, 0.6809, 0.9248], ["O", 0.3291, 0.6727, 0.9653], ["O", 0.9787, 0.5013, 0.9673], ["O", 0.3974, 0.8632, 0.6804], ["Hf", 0.2776, 0.4226, 0.7212], ["O", 0.8741, 0.346, 0.6332], ["O", 0.5031, 0.006, 0.5792], ["O", 0.8198, 0.6548, 0.9675], ["O", 0.3456, 0.69, 0.579], ["O", 0.479, 0.4693, 0.7332], ["O", 0.66, 0.3359, 0.9656], ["O", 0.3364, 0.8422, 0.6244], ["O", 0.1681, 0.5007, 0.7394], ["O", 0.6788, 0.3734, 0.7703], ["O", 0.0577, 0.2012, 0.8037], ["Sr", 0.6299, 0.676, 0.7033], ["O", 0.8565, 0.8667, 0.6225], ["Sr", 0.0446, 0.768, 0.8824], ["Sr", 0.2402, 0.9141, 0.9477], ["O", 0.3828, 0.6016, 0.6952], ["O", 0.6437, 0.4929, 0.9203], ["O", 0.1794, 0.0059, 0.6243], ["O", 0.676, 0.8624, 0.9671], ["Sr", 0.6819, 0.5971, 0.764], ["Hf", 0.7874, 0.3472, 0.7994], ["Hf", 0.3652, 0.7781, 0.8756], ["O", 0.6636, 0.0166, 0.6238], ["O", 0.961, 0.1322, 0.6524], ["O", 0.7139, 0.1473, 0.8108], ["O", 0.65, 0.8231, 0.5793], ["Sr", 0.1456, 0.5236, 0.9339], ["O", 0.1848, 0.2562, 0.7482], ["Sr", 0.2808, 0.7458, 0.7222], ["O", 0.4347, 0.4831, 0.8358], ["Sr", 0.8173, 0.0072, 0.7894], ["Sr", 0.1154, 0.611, 0.8205], ["Sr", 0.37, 0.1861, 0.7566], ["O", 0.3356, 0.1604, 0.5788], ["O", 0.8403, 0.3663, 0.915], ["O", 0.288, 0.8692, 0.9018], ["O", 0.8539, 0.2977, 0.6902]]}, "structure_after_r2scan": {"lattice_angstrom": [[9.228, 5.328, 0.0], [-9.228, 5.328, 0.0], [0.0, 0.0, 50.162]], "sites_fractional": [["Si", 0.9988, 0.4988, 0.5379], ["Si", 0.1685, 0.8368, 0.5463], ["Si", 0.0038, 0.0037, 0.5468], ["Si", 0.1684, 0.3444, 0.5471], ["Si", 0.3411, 0.6697, 0.5467], ["Si", 0.3356, 0.169, 0.5469], ["Si", 0.4986, 0.4978, 0.5482], ["Si", 0.6676, 0.8313, 0.5469], ["Si", 0.5025, 0.0006, 0.5457], ["Si", 0.6672, 0.3317, 0.5477], ["Si", 0.8357, 0.6699, 0.5464], ["Si", 0.833, 0.1667, 0.5466], ["C", 0.1688, 0.6676, 0.5346], ["C", 0.335, 0.0008, 0.5339], ["C", 0.1694, 0.1733, 0.5349], ["C", 0.3363, 0.5035, 0.5337], ["C", 0.5031, 0.8356, 0.5334], ["C", 0.5025, 0.3335, 0.5345], ["C", 0.6677, 0.6655, 0.5343], ["C", 0.8349, 0.0006, 0.5346], ["C", 0.6675, 0.1673, 0.5338], ["C", 0.8321, 0.5006, 0.5339], ["C", 0.0024, 0.8354, 0.5336], ["C", 0.9982, 0.332, 0.5326], ["Si", 0.1677, 0.6672, 0.4955], ["Si", 0.3336, 0.0007, 0.4963], ["Si", 0.1678, 0.1685, 0.4968], ["Si", 0.3347, 0.5006, 0.4965], ["Si", 0.5011, 0.8335, 0.4962], ["Si", 0.5001, 0.3329, 0.4968], ["Si", 0.6666, 0.6666, 0.4967], ["Si", 0.8331, 0.9996, 0.4967], ["Si", 0.666, 0.1662, 0.4963], ["Si", 0.8317, 0.4996, 0.4954], ["Si", 0.0003, 0.8343, 0.4962], ["Si", 0.9995, 0.3319, 0.4951], ["C", 0.1667, 0.5, 0.4837], ["C", 0.3333, 0.8333, 0.4837], ["C", 0.1667, 1.0, 0.4837], ["C", 0.3333, 0.3333, 0.4837], ["C", 0.5, 0.6667, 0.4837], ["C", 0.5, 0.1667, 0.4837], ["C", 0.6667, 0.5, 0.4837], ["C", 0.8333, 0.8333, 0.4837], ["C", 0.6667, 1.0, 0.4837], ["C", 0.8333, 0.3333, 0.4837], ["C", 0.0, 0.6667, 0.4837], ["C", 0.0, 0.1667, 0.4837], ["Si", 0.1667, 0.5, 0.4459], ["Si", 0.3333, 0.8333, 0.4459], ["Si", 0.1667, 1.0, 0.4459], ["Si", 0.3333, 0.3333, 0.4459], ["Si", 0.5, 0.6667, 0.4459], ["Si", 0.5, 0.1667, 0.4459], ["Si", 0.6667, 0.5, 0.4459], ["Si", 0.8333, 0.8333, 0.4459], ["Si", 0.6667, 1.0, 0.4459], ["Si", 0.8333, 0.3333, 0.4459], ["Si", 0.0, 0.6667, 0.4459], ["Si", 0.0, 0.1667, 0.4459], ["C", 0.1667, 0.6667, 0.4333], ["C", 0.3333, 0.0, 0.4333], ["C", 0.1667, 0.1667, 0.4333], ["C", 0.3333, 0.5, 0.4333], ["C", 0.5, 0.8333, 0.4333], ["C", 0.5, 0.3333, 0.4333], ["C", 0.6667, 0.6667, 0.4333], ["C", 0.8333, 0.0, 0.4333], ["C", 0.6667, 0.1667, 0.4333], ["C", 0.8333, 0.5, 0.4333], ["C", 0.0, 0.8333, 0.4333], ["C", 0.0, 0.3333, 0.4333], ["Si", 0.1667, 0.6667, 0.3957], ["Si", 0.3333, 0.0, 0.3957], ["Si", 0.1667, 0.1667, 0.3957], ["Si", 0.3333, 0.5, 0.3957], ["Si", 0.5, 0.8333, 0.3957], ["Si", 0.5, 0.3333, 0.3957], ["Si", 0.6667, 0.6667, 0.3957], ["Si", 0.8333, 0.0, 0.3957], ["Si", 0.6667, 0.1667, 0.3957], ["Si", 0.8333, 0.5, 0.3957], ["Si", 0.0, 0.8333, 0.3957], ["Si", 0.0, 0.3333, 0.3957], ["C", 1.0, 0.5, 0.3833], ["C", 0.1667, 0.8333, 0.3833], ["C", 0.0, 0.0, 0.3833], ["C", 0.1667, 0.3333, 0.3833], ["C", 0.3333, 0.6667, 0.3833], ["C", 0.3333, 0.1667, 0.3833], ["C", 0.5, 0.5, 0.3833], ["C", 0.6667, 0.8333, 0.3833], ["C", 0.5, 1.0, 0.3833], ["C", 0.6667, 0.3333, 0.3833], ["C", 0.8333, 0.6667, 0.3833], ["C", 0.8333, 0.1667, 0.3833], ["Si", 1.0, 0.5, 0.3455], ["Si", 0.1667, 0.8333, 0.3455], ["Si", 0.0, 0.0, 0.3455], ["Si", 0.1667, 0.3333, 0.3455], ["Si", 0.3333, 0.6667, 0.3455], ["Si", 0.3333, 0.1667, 0.3455], ["Si", 0.5, 0.5, 0.3455], ["Si", 0.6667, 0.8333, 0.3455], ["Si", 0.5, 1.0, 0.3455], ["Si", 0.6667, 0.3333, 0.3455], ["Si", 0.8333, 0.6667, 0.3455], ["Si", 0.8333, 0.1667, 0.3455], ["C", 0.1667, 0.6667, 0.333], ["C", 0.3333, 0.0, 0.333], ["C", 0.1667, 0.1667, 0.333], ["C", 0.3333, 0.5, 0.333], ["C", 0.5, 0.8333, 0.333], ["C", 0.5, 0.3333, 0.333], ["C", 0.6667, 0.6667, 0.333], ["C", 0.8333, 0.0, 0.333], ["C", 0.6667, 0.1667, 0.333], ["C", 0.8333, 0.5, 0.333], ["C", 0.0, 0.8333, 0.333], ["C", 0.0, 0.3333, 0.333], ["H", 0.1667, 0.6667, 0.3116], ["H", 0.3333, 0.0, 0.3116], ["H", 0.1667, 0.1667, 0.3116], ["H", 0.3333, 0.5, 0.3116], ["H", 0.5, 0.8333, 0.3116], ["H", 0.5, 0.3333, 0.3116], ["H", 0.6667, 0.6667, 0.3116], ["H", 0.8333, 0.0, 0.3116], ["H", 0.6667, 0.1667, 0.3116], ["H", 0.8333, 0.5, 0.3116], ["H", 0.0, 0.8333, 0.3116], ["H", 0.0, 0.3333, 0.3116], ["Si", 0.9912, 0.4959, 0.9998], ["Si", 0.162, 0.8297, 0.0091], ["Si", 0.0036, 0.9964, 0.9991], ["Si", 0.167, 0.3397, 0.9993], ["Si", 0.3362, 0.6688, 0.9981], ["Si", 0.3292, 0.1688, 0.0003], ["Si", 0.4975, 0.4979, 0.0008], ["Si", 0.6701, 0.8411, 0.9988], ["Si", 0.4966, 0.9956, 0.9994], ["Si", 0.6639, 0.3311, 0.999], ["Si", 0.8259, 0.6614, 0.9994], ["Si", 0.8419, 0.1665, 0.9984], ["C", 0.1649, 0.6632, 0.0118], ["C", 0.33, 0.0, 0.0127], ["C", 0.1649, 0.1689, 0.0122], ["C", 0.3337, 0.5028, 0.0125], ["C", 0.4991, 0.8332, 0.0124], ["C", 0.4988, 0.3309, 0.0127], ["C", 0.6643, 0.6683, 0.0119], ["C", 0.8386, 0.0006, 0.0123], ["C", 0.6675, 0.1646, 0.0107], ["C", 0.828, 0.4972, 0.0127], ["C", 0.9943, 0.8277, 0.0133], ["C", 0.9998, 0.3357, 0.0126], ["Si", 0.1665, 0.6649, 0.0507], ["Si", 0.3336, 0.0009, 0.051], ["Si", 0.1659, 0.1679, 0.0497], ["Si", 0.3338, 0.501, 0.0498], ["Si", 0.5005, 0.8329, 0.0497], ["Si", 0.4999, 0.3331, 0.0501], ["Si", 0.6659, 0.667, 0.0496], ["Si", 0.8346, 0.0007, 0.0496], ["Si", 0.6677, 0.1662, 0.0491], ["Si", 0.8314, 0.4984, 0.05], ["Si", 0.9976, 0.8322, 0.0511], ["Si", 0.9993, 0.3331, 0.0498], ["C", 0.1667, 0.5, 0.0626], ["C", 0.3333, 0.8333, 0.0626], ["C", 0.1667, 1.0, 0.0626], ["C", 0.3333, 0.3333, 0.0626], ["C", 0.5, 0.6667, 0.0626], ["C", 0.5, 0.1667, 0.0626], ["C", 0.6667, 0.5, 0.0626], ["C", 0.8333, 0.8333, 0.0626], ["C", 0.6667, 1.0, 0.0626], ["C", 0.8333, 0.3333, 0.0626], ["C", 0.0, 0.6667, 0.0626], ["C", 0.0, 0.1667, 0.0626], ["Si", 0.1667, 0.5, 0.1004], ["Si", 0.3333, 0.8333, 0.1004], ["Si", 0.1667, 1.0, 0.1004], ["Si", 0.3333, 0.3333, 0.1004], ["Si", 0.5, 0.6667, 0.1004], ["Si", 0.5, 0.1667, 0.1004], ["Si", 0.6667, 0.5, 0.1004], ["Si", 0.8333, 0.8333, 0.1004], ["Si", 0.6667, 1.0, 0.1004], ["Si", 0.8333, 0.3333, 0.1004], ["Si", 0.0, 0.6667, 0.1004], ["Si", 0.0, 0.1667, 0.1004], ["C", 0.1667, 0.6667, 0.113], ["C", 0.3333, 0.0, 0.113], ["C", 0.1667, 0.1667, 0.113], ["C", 0.3333, 0.5, 0.113], ["C", 0.5, 0.8333, 0.113], ["C", 0.5, 0.3333, 0.113], ["C", 0.6667, 0.6667, 0.113], ["C", 0.8333, 0.0, 0.113], ["C", 0.6667, 0.1667, 0.113], ["C", 0.8333, 0.5, 0.113], ["C", 0.0, 0.8333, 0.113], ["C", 0.0, 0.3333, 0.113], ["Si", 0.1667, 0.6667, 0.1506], ["Si", 0.3333, 0.0, 0.1506], ["Si", 0.1667, 0.1667, 0.1506], ["Si", 0.3333, 0.5, 0.1506], ["Si", 0.5, 0.8333, 0.1506], ["Si", 0.5, 0.3333, 0.1506], ["Si", 0.6667, 0.6667, 0.1506], ["Si", 0.8333, 0.0, 0.1506], ["Si", 0.6667, 0.1667, 0.1506], ["Si", 0.8333, 0.5, 0.1506], ["Si", 0.0, 0.8333, 0.1506], ["Si", 0.0, 0.3333, 0.1506], ["C", 1.0, 0.5, 0.163], ["C", 0.1667, 0.8333, 0.163], ["C", 0.0, 0.0, 0.163], ["C", 0.1667, 0.3333, 0.163], ["C", 0.3333, 0.6667, 0.163], ["C", 0.3333, 0.1667, 0.163], ["C", 0.5, 0.5, 0.163], ["C", 0.6667, 0.8333, 0.163], ["C", 0.5, 1.0, 0.163], ["C", 0.6667, 0.3333, 0.163], ["C", 0.8333, 0.6667, 0.163], ["C", 0.8333, 0.1667, 0.163], ["Si", 1.0, 0.5, 0.2008], ["Si", 0.1667, 0.8333, 0.2008], ["Si", 0.0, 0.0, 0.2008], ["Si", 0.1667, 0.3333, 0.2008], ["Si", 0.3333, 0.6667, 0.2008], ["Si", 0.3333, 0.1667, 0.2008], ["Si", 0.5, 0.5, 0.2008], ["Si", 0.6667, 0.8333, 0.2008], ["Si", 0.5, 1.0, 0.2008], ["Si", 0.6667, 0.3333, 0.2008], ["Si", 0.8333, 0.6667, 0.2008], ["Si", 0.8333, 0.1667, 0.2008], ["C", 0.1667, 0.6667, 0.2133], ["C", 0.3333, 0.0, 0.2133], ["C", 0.1667, 0.1667, 0.2133], ["C", 0.3333, 0.5, 0.2133], ["C", 0.5, 0.8333, 0.2133], ["C", 0.5, 0.3333, 0.2133], ["C", 0.6667, 0.6667, 0.2133], ["C", 0.8333, 0.0, 0.2133], ["C", 0.6667, 0.1667, 0.2133], ["C", 0.8333, 0.5, 0.2133], ["C", 0.0, 0.8333, 0.2133], ["C", 0.0, 0.3333, 0.2133], ["H", 0.1667, 0.6667, 0.2347], ["H", 0.3333, 0.0, 0.2347], ["H", 0.1667, 0.1667, 0.2347], ["H", 0.3333, 0.5, 0.2347], ["H", 0.5, 0.8333, 0.2347], ["H", 0.5, 0.3333, 0.2347], ["H", 0.6667, 0.6667, 0.2347], ["H", 0.8333, 0.0, 0.2347], ["H", 0.6667, 0.1667, 0.2347], ["H", 0.8333, 0.5, 0.2347], ["H", 0.0, 0.8333, 0.2347], ["H", 0.0, 0.3333, 0.2347], ["O", 0.1845, 0.4749, 0.6424], ["O", 0.4737, 0.6927, 0.8937], ["Hf", 0.0062, 0.8333, 0.7247], ["Hf", 0.3567, 0.0201, 0.6051], ["O", 0.8465, 0.3726, 0.8274], ["Hf", 0.4679, 0.6314, 0.8125], ["O", 0.1696, 0.3547, 0.9673], ["Sr", 0.9396, 0.109, 0.7177], ["O", 0.7585, 0.6747, 0.6658], ["O", 0.8726, 0.624, 0.7245], ["O", 0.208, 0.9048, 0.7346], ["Sr", 0.8876, 0.5402, 0.6658], ["O", 0.1482, 0.2908, 0.6899], ["O", 0.8367, 0.1801, 0.5788], ["O", 0.0074, 0.6923, 0.6293], ["O", 0.8647, 0.1708, 0.9665], ["O", 0.0146, 0.0, 0.5789], ["O", 0.6849, 0.3325, 0.5801], ["O", 0.4959, 0.2601, 0.8631], ["Sr", 0.4875, 0.4726, 0.8822], ["O", 0.8908, 0.8927, 0.7452], ["O", 0.4902, 0.4813, 0.9684], ["O", 0.6577, 0.7145, 0.7947], ["O", 0.1752, 0.6316, 0.8673], ["O", 0.9043, 0.2112, 0.7594], ["Hf", 0.9993, 0.8309, 0.6034], ["O", 0.5145, 0.0073, 0.8667], ["Hf", 0.3351, 0.6688, 0.6613], ["Hf", 0.1232, 0.3478, 0.7727], ["Sr", 0.6688, 0.1313, 0.9407], ["O", 0.0286, 0.9789, 0.9679], ["O", 0.3471, 0.1113, 0.7978], ["O", 0.8496, 0.6706, 0.5789], ["Hf", 0.8666, 0.8967, 0.6605], ["O", 0.0184, 0.9152, 0.6884], ["O", 0.1396, 0.6387, 0.681], ["O", 0.1949, 0.0142, 0.8678], ["Sr", 0.1196, 0.5684, 0.6033], ["Sr", 0.2053, 0.8826, 0.6636], ["O", 0.4551, 0.1523, 0.9205], ["O", 0.7441, 0.9246, 0.6866], ["Sr", 0.156, 0.2079, 0.6083], ["Sr", 0.7342, 0.2898, 0.87], ["O", 0.489, 0.4883, 0.5798], ["Hf", 0.8343, 0.5183, 0.9398], ["Hf", 0.4652, 0.3255, 0.9416], ["O", 0.4127, 0.7601, 0.832], ["O", 0.0161, 0.4606, 0.7811], ["Hf", 0.7181, 0.2051, 0.607], ["Sr", 0.4715, 0.0098, 0.8185], ["Hf", 0.3859, 0.0781, 0.8842], ["Sr", 0.0612, 0.1598, 0.9406], ["Sr", 0.921, 0.4261, 0.7322], ["Sr", 0.5447, 0.6782, 0.9401], ["Sr", 0.2718, 0.2092, 0.8309], ["Sr", 0.6483, 0.5935, 0.6142], ["Hf", 0.0176, 0.3103, 0.662], ["O", 0.3059, 0.5236, 0.7884], ["Sr", 0.6394, 0.0642, 0.6682], ["O", 0.1729, 0.8373, 0.5792], ["Hf", 0.5155, 0.8265, 0.6056], ["O", 0.1506, 0.3689, 0.5781], ["O", 0.4715, 0.9887, 0.9678], ["O", 0.4941, 0.6923, 0.6351], ["O", 0.5222, 0.1606, 0.6269], ["O", 0.3238, 0.339, 0.9181], ["O", 0.3293, 0.1671, 0.9676], ["O", 0.0144, 0.6803, 0.9247], ["O", 0.3294, 0.6716, 0.9656], ["O", 0.9778, 0.4996, 0.9674], ["O", 0.413, 0.8645, 0.681], ["Hf", 0.2891, 0.4098, 0.7175], ["O", 0.8668, 0.3316, 0.6341], ["O", 0.5051, 0.0015, 0.5793], ["O", 0.8201, 0.6524, 0.9674], ["O", 0.3473, 0.6887, 0.5789], ["O", 0.4865, 0.4481, 0.7305], ["O", 0.6597, 0.3352, 0.9656], ["O", 0.3381, 0.8305, 0.6255], ["O", 0.1829, 0.49, 0.7362], ["O", 0.6979, 0.3384, 0.7664], ["O", 0.0726, 0.2307, 0.8057], ["Sr", 0.6396, 0.6744, 0.7038], ["O", 0.8461, 0.8455, 0.6225], ["Sr", 0.0587, 0.7582, 0.8819], ["Sr", 0.2452, 0.9139, 0.9474], ["O", 0.391, 0.5954, 0.6936], ["O", 0.645, 0.491, 0.9206], ["O", 0.1806, 0.9982, 0.6243], ["O", 0.6751, 0.8624, 0.9672], ["Sr", 0.6883, 0.5549, 0.7634], ["Hf", 0.8102, 0.2855, 0.7904], ["Hf", 0.3827, 0.7784, 0.8737], ["O", 0.6632, 0.0101, 0.6233], ["O", 0.9731, 0.121, 0.649], ["O", 0.6941, 0.0777, 0.7997], ["O", 0.653, 0.8196, 0.5791], ["Sr", 0.1463, 0.5185, 0.9352], ["O", 0.189, 0.2431, 0.7454], ["Sr", 0.295, 0.7419, 0.7219], ["O", 0.4235, 0.4776, 0.8368], ["Sr", 0.8456, 0.9832, 0.7886], ["Sr", 0.1128, 0.5089, 0.8262], ["Sr", 0.37, 0.165, 0.7544], ["O", 0.3352, 0.1561, 0.5795], ["O", 0.8392, 0.3626, 0.9146], ["O", 0.3021, 0.8656, 0.9006], ["O", 0.8706, 0.2845, 0.6904]]}, "definitions": "The barrier for holes is the channel's valence edge less the insulator's, and that for electrons is the insulator's conduction edge less the channel's. By our own rule, the glass's valence edge passes over one filled level for every 20 anions, which in oxides usually puts it 0.2 to 0.7 eV under the highest, and with nitrogen can put it further. Its conduction edge passes over up to as many empty levels that are spread over fewer than ten atoms.", "run_times": ["r²SCAN and HSE06 on the channel's crystal (8 atoms): 8 s on 16 vCPUs (Intel Xeon).", "melt, quench and vibrations of the glass with PET-MAD, 6 runs (101 atoms): 1,459 to 1,551 s each on 4 vCPUs (AMD EPYC).", "r²SCAN relaxation of the glass in the DFT code, 6 runs (101 atoms): 190 to 636 s each on 16 vCPUs (AMD EPYC, Intel Xeon).", "levels of the glass in the DFT code, once with HSE06 and twice with dielectric-dependent PBE0, 6 runs (101 atoms): 449 to 887 s each on 16 vCPUs (AMD EPYC, Intel Xeon).", "melt and quench of the insulator on the channel with PET-MAD, 10 runs (276 atoms): 640 to 2,003 s each on 16 vCPUs (AMD EPYC, Intel Xeon).", "r²SCAN relaxation of the stack in the DFT code, 10 runs (372 atoms): 292 to 755 s each on 16 vCPUs (AMD EPYC, Intel Xeon)."]}